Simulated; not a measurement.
{"formula": "MnPd5", "space_group": "P-62m", "property": "surface energy and work function", "of": {"face": "(1 0 -1 1)", "terminations": ["Pd, with Pd at 0.51 Å, Pd at 1.02 Å, Pd at 1.53 Å and Pd at 2.04 Å beneath it as cut", "Mn, with Pd at 0.51 Å beneath it as cut"]}, "method": {"name": "r²SCAN on a slab", "program": "dft", "known_error": "In our r²SCAN tests on four faces of Fe and Ni, work functions were 0.25 to 1.0 eV too low, and Fe's mean surface energy matched measurement; other magnets' are untested."}, "notes": ["The slab was started in the crystal's magnetic order, and no other was tried at the face.", "The surface stress is rough: in our test on one face of a metal, it went from 0.8 to 1.9 N/m with the mesh and the thickness.", "The moments are sizes, for each element's outermost atoms, however deep those lie. Each is within a sphere whose radius is about 0.4 of its atom's shortest bond, so a change in that bond at the face changes the value by that alone.", "The cut breaks 37.4 Pd–Pd (2.76 to 2.77 Å) and 20.4 Mn–Pd (2.76 to 2.77 Å) bonds per nm², for the two new faces together.", "The slab's two sides differ, so its energy and stress are their means, and any pair of numbers is in the order of the terminations.", "The slab is bare and stoichiometric. A learned potential (PET-OMat) chose its cut and starting positions, from which r²SCAN relaxed it, with its middle held. A reconstruction may have been missed, and no other thickness was tried.", "The remaining notes are on the crystal's structure and ground state.", "r²SCAN can give a metal moments that are too large, or that the real one lacks, and can choose the wrong order."], "structure": {"cell": {"a": 4.799, "c": 4.501}, "sites": [["Mn", "1a", 0, 0, 0], ["Pd", "2c", "1/3", "2/3", 0], ["Pd", "3g", 0.3333, 0, 0.5]], "relaxed_in": "r²SCAN", "starting_structure": "a calculated one from the Open Quantum Materials Database", "slab": {"atoms": 24, "thickness_A": 12.2, "surface_cell": {"a": 4.8, "b": 6.58, "gamma": 68.6}}}, "values": {"mean_surface_energy_J_per_m2": 1.8, "work_function_eV": [4.79, 4.32], "mean_tensile_surface_stress_averaged_over_directions_N_per_m": 1.4, "outer_atoms_move_out_from_slab_middle_A": [{"Pd": -0.2}, {"Mn": -0.24}], "moment_within_spheres_of_topmost_atoms_μB": [{"Mn": 4.14}, {"Mn": 4.26}], "their_moment_within_spheres_in_the_crystal_μB": [{"Mn": 4.23}, {"Mn": 4.23}]}, "ground_state": {"method": "r²SCAN", "program": "dft", "energy_above_hull_meV_per_atom": 30, "magnetic_order": "ferromagnetic"}, "notes_on_the_results": {"notes": ["Another cut of this face gives 1.81 J/m², as the mean of its two sides.", "Another cut of this face gives 1.81 J/m².", "The remaining notes are on the crystal's structure and ground state.", "The crystal lies 30 meV per atom above another structure of this formula, one built by analogy with a form of FePd₅, in space group Cmmm."]}, "run_times": {"this_property": ["The learned potential PET-OMat, first guess at the structure, which DFT may not use (6 atoms): 11 s on 4 vCPUs (Intel Xeon).", "The learned potential PET-OMat, screening and relaxations of candidate slabs, 3 runs (at most 96 atoms): from 25 s (1 face) to 2.4 min (13 faces) on 16 vCPUs, summing to 3.6 min.", "r²SCAN relaxation in a fixed cell, 5 runs (spin-polarised, cell with vacuum, 4 steps): from 32 s (18 atoms, 64 k-points) to 4.3 min (48 atoms, 24 k-points) on 16 vCPUs, summing to 9.9 min.", "r²SCAN single point, 7 runs (spin-polarised): from 65 s (18 atoms, 144 k-points, cell with vacuum) to 6.6 min (48 atoms, 54 k-points, cell with vacuum) on 16 vCPUs (Intel Xeon), summing to 25 min.", "r²SCAN single point, 3 runs (6 atoms, spin-polarised): from 27 s (2,160 k-points) to 3.2 min (2,376 k-points) on 4 vCPUs (AMD EPYC), summing to 5.5 min.", "Together these used 11 vCPU-hours.", "These runs were for 5 cuts of its faces together."]}}